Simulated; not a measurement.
{"material": "amorphous SiO₂/largely crystalline HfO₂ with an oxide layer of Pm, at 10.9×10¹⁴ cations/cm²", "family": "thinner and thicker dipole layers between amorphous silica and largely crystalline hafnia", "design": {"dopant": "Pm", "codopant": null, "share": 50, "cations": 12}, "added_cations_1e14_per_cm2": {"Pm": 10.88}, "method": "Learned potentials made this structure. NEP89 quenched the two films, and PET-MAD relaxed them, and then, with every mass set to 25 u, melted the middle of the stack at 5000 K, held it at 3200 K for 4.5 ps, cooled it to 1400 K in 9 ps and then to 100 K, and relaxed it. r²SCAN in our DFT code at 500 eV (PAW, Γ point, dipole correction) then relaxed it for up to 12 steps, towards 0.12 eV/Å. Atoms tagged 0 stayed where the potentials put them, and those tagged 2 moved as one body. The undoped stacks' and crystalline oxides' values were calculated beforehand in our DFT code, with the same PAW files. A threshold shift is the vacuum step of a blank, which is the same stack with a layer of HfO₂, less this stack's. The learned potential is poor for open 4f shells, so it melted La in place of Pm, and only the DFT relaxation tells the two apart. There Pm is trivalent, with its 4f electrons held in the core, so their levels are left out of the gap. The blank's layer has as many cations as this one. What HSE06 adds to the blank is taken from a blank with eight. No cell was tested for whether bonds still join the silica to the hafnia.", "check_against_measurements": "At this dose the method failed its check. With La, Al and Y, mean shifts from the blank were 0.37 V off, where predicting no shift gives 0.29, though the three came out in the measured order. From the stack with no layer, which wasn't the check's zero, they were 0.20 V off. The measured values were interpolated or scaled from other doses, and the other elements and quantities are unchecked at this one. No measured shift was compared for Pm.", "limits": "There is no silicon channel, gate metal or fixed charge, and the layer was put at the interface by hand. The potentials have no explicit long-range electrostatics. PET-MAD's energies favour large dipoles more than r²SCAN's do, so it probably exaggerates differences between layers. The slab's free faces can set its gap. The melt's height is fixed by an assumed volume for each oxide, which the added thickness mostly repeats.", "note": "This is one small glass. Its step scatters from glass to glass by 0.6 to 1.2 V, depending on the layer, so only the mean of many is a prediction. A state's shares are as our DFT code divides it among the atoms, and another division would give other shares.", "caution": "Some of these results are doubtful; see the notes after them.", "zero_of_the_shifts": "The blank only adds HfO₂ to HfO₂, which should shift nothing, yet its vacuum step lies 0.41 ± 0.05 V from that of the stack with no layer, for an unknown cause. So the zero of these shifts is unsure by about that much, and those from the blank were mostly more negative than the measured ones.", "threshold_shift_of_all_cells_V": {"mean": -0.833, "standard_error": 0.078, "cells": 128, "mean_from_the_stack_with_no_layer": -0.423}, "r2SCAN": {"vacuum_step_hafnia_less_silica_eV": -0.708, "slab_gap_eV": 4.164, "highest_filled_state_shares": {"Si": 0.01, "O": 0.95, "Hf": 0.02, "Pm": 0.02}, "lowest_empty_state_shares": {"Si": 0.0, "O": 0.43, "Hf": 0.56, "Pm": 0.01}, "threshold_shift_V": -0.656, "largest_force_left_eV_per_angstrom": 0.101, "dopants": {"Pm": {"effective_coordination_number": 5.7, "oxygen_bond_angstrom": 2.381, "share_of_its_oxygens_on_Si": 0.24, "share_of_its_oxygens_on_Hf": 0.63}}, "Si_O_Si_bridges": 44, "oxygens_on_one_Si": 8, "O_O_bonds": 0}, "structure_from_the_learned_potentials": {"cell_angstrom": [10.5, 10.5, 31.0], "elements": "Si O O O O Si Si O O O Si O Si O O Si Si O Si Si O O O O O O O Si O O Si O O O O O O O Si O Si Si O O Si O Si O O O O Si O O O O Si O O O Si O O Si O O Si O O Si Si Si O O O O Hf O O Hf Hf O O O O O Hf O O O O O Hf O O O Hf O O O O O O Hf O O Hf Hf Hf O O O O O Hf O O Hf Hf Hf O O Hf O O Hf O O O O Hf Hf O O Hf O Hf O Hf Hf O Hf Hf O Pm Pm O O Pm Pm O O Pm Pm O O O O Pm O O O O O Pm O Pm O O O O Pm Pm Pm", "tags": "111110100100100011010101010011010011110010011010100100100001111001011011112111211211121112121122212211112122121221111112222221212122112222122222111111111111111111111111111111", "positions_angstrom": [[6.386, 4.692, 11.392], [4.549, 9.724, 13.626], [8.855, 7.565, 13.281], [7.108, 1.023, 14.677], [4.079, 7.044, 20.628], [1.683, 9.349, 5.977], [9.191, 6.834, 9.69], [3.358, 4.165, 8.573], [4.925, 0.256, 5.734], [4.066, 3.629, 17.001], [9.61, 0.079, 6.161], [5.833, 0.377, 8.201], [3.554, 8.671, 12.86], [0.012, 7.313, 8.853], [5.95, 8.423, 5.405], [5.747, 9.278, 8.471], [7.741, 2.401, 10.005], [0.092, 3.523, 11.852], [7.364, 8.308, 6.249], [4.854, 2.227, 10.89], [2.105, 6.207, 7.82], [9.594, 3.168, 17.315], [8.967, 1.576, 5.983], [9.654, 5.728, 10.77], [4.511, 8.769, 7.526], [5.469, 8.67, 9.942], [7.072, 8.589, 7.833], [4.584, 9.181, 5.932], [8.92, 1.73, 10.868], [0.141, 9.022, 11.976], [1.116, 0.447, 8.282], [4.947, 3.843, 11.206], [8.209, 4.13, 6.673], [3.106, 8.949, 5.254], [9.354, 1.799, 13.467], [6.182, 6.17, 10.709], [6.296, 1.732, 10.346], [4.499, 1.432, 12.212], [8.014, 2.541, 6.905], [8.266, 6.064, 8.574], [8.447, 0.48, 13.984], [0.682, 6.831, 7.449], [0.907, 7.991, 6.37], [0.782, 1.034, 11.814], [3.99, 0.796, 13.597], [1.533, 2.036, 8.267], [10.03, 2.027, 12.002], [8.243, 2.182, 8.477], [1.674, 5.092, 10.365], [2.145, 10.183, 7.289], [6.48, 2.259, 6.498], [1.212, 10.069, 11.306], [10.131, 0.107, 7.719], [10.202, 5.732, 6.793], [6.608, 4.812, 12.958], [7.892, 6.78, 6.08], [8.597, 5.654, 7.024], [3.987, 2.076, 7.307], [8.492, 9.428, 5.842], [8.605, 8.076, 10.595], [0.434, 5.067, 11.472], [3.766, 6.53, 9.783], [7.508, 3.939, 10.482], [5.31, 1.259, 6.939], [0.48, 10.253, 5.283], [3.623, 1.942, 9.886], [3.064, 2.584, 8.505], [1.226, 10.206, 9.71], [4.508, 7.553, 12.091], [2.675, 5.5, 9.14], [4.993, 7.242, 10.548], [9.021, 8.628, 12.104], [3.649, 5.107, 22.092], [4.742, 5.601, 14.972], [2.128, 9.313, 23.932], [9.286, 10.193, 15.123], [2.369, 9.712, 17.81], [7.635, 9.536, 18.154], [9.126, 9.313, 23.931], [0.213, 7.329, 18.06], [0.53, 3.77, 18.719], [3.878, 8.987, 25.745], [1.99, 7.873, 16.944], [6.177, 5.705, 19.07], [0.903, 5.335, 17.533], [2.124, 1.34, 23.731], [6.97, 7.477, 18.324], [0.766, 5.265, 22.102], [6.269, 8.313, 20.125], [5.627, 4.061, 23.931], [0.943, 6.788, 19.921], [9.128, 4.065, 23.934], [5.456, 5.47, 20.979], [4.097, 10.394, 22.113], [3.877, 1.294, 25.685], [0.376, 6.546, 25.696], [3.879, 10.426, 24.214], [7.562, 2.611, 21.469], [7.378, 6.545, 25.69], [2.128, 4.065, 23.929], [6.269, 7.783, 16.509], [8.918, 0.986, 19.776], [0.391, 9.311, 18.453], [2.232, 6.85, 21.447], [0.38, 3.735, 25.744], [2.769, 0.17, 19.665], [5.627, 7.84, 25.321], [0.376, 10.428, 24.215], [2.15, 3.681, 21.663], [7.376, 3.735, 25.746], [5.639, 0.507, 20.029], [0.376, 8.988, 25.744], [9.125, 1.341, 23.734], [0.763, 2.291, 21.204], [5.733, 1.68, 21.656], [7.155, 5.449, 21.952], [5.434, 3.492, 20.441], [7.703, 9.809, 20.247], [4.348, 9.119, 20.332], [9.126, 7.841, 25.322], [9.128, 6.592, 23.737], [3.879, 6.545, 25.693], [5.627, 2.589, 25.32], [5.625, 1.34, 23.734], [0.377, 1.295, 25.687], [9.339, 1.646, 21.626], [7.375, 8.986, 25.745], [8.798, 6.741, 18.538], [5.625, 6.588, 23.737], [7.384, 0.193, 22.076], [9.127, 2.59, 25.32], [2.126, 7.842, 25.325], [0.219, 0.056, 22.138], [3.484, 2.187, 21.475], [0.378, 5.18, 24.222], [5.628, 9.311, 23.929], [3.878, 5.178, 24.22], [7.378, 1.294, 25.692], [2.124, 0.432, 21.552], [7.378, 5.177, 24.219], [2.126, 6.592, 23.74], [2.127, 2.59, 25.317], [7.378, 10.428, 24.218], [3.877, 3.736, 25.745], [9.215, 6.325, 21.162], [10.102, 4.956, 15.506], [3.734, 0.614, 17.11], [2.423, 0.73, 13.871], [3.186, 5.375, 13.306], [7.551, 3.417, 19.069], [10.032, 7.173, 16.056], [8.278, 10.012, 12.625], [5.9, 10.402, 16.625], [3.397, 5.784, 16.863], [7.782, 5.027, 15.566], [9.527, 4.081, 19.99], [2.66, 9.467, 11.751], [8.954, 8.494, 20.762], [3.878, 2.29, 18.883], [2.34, 4.184, 19.771], [1.232, 0.003, 16.267], [2.359, 8.794, 21.293], [2.089, 4.546, 15.097], [0.917, 5.746, 12.827], [9.73, 0.605, 17.451], [2.721, 7.757, 13.87], [6.886, 6.756, 14.468], [6.506, 2.058, 17.419], [1.45, 2.112, 18.08], [4.155, 8.803, 18.384], [4.564, 1.747, 14.768], [0.655, 8.713, 14.8], [6.147, 3.35, 15.436], [2.364, 2.118, 15.781]]}, "structure_after_r2SCAN": {"cell_angstrom": [10.5, 10.5, 31.0], "elements": "Si O O O O Si Si O O O Si O Si O O Si Si O Si Si O O O O O O O Si O O Si O O O O O O O Si O Si Si O O Si O Si O O O O Si O O O O Si O O O Si O O Si O O Si O O Si Si Si O O O O Hf O O Hf Hf O O O O O Hf O O O O O Hf O O O Hf O O O O O O Hf O O Hf Hf Hf O O O O O Hf O O Hf Hf Hf O O Hf O O Hf O O O O Hf Hf O O Hf O Hf O Hf Hf O Hf Hf O Pm Pm O O Pm Pm O O Pm Pm O O O O Pm O O O O O Pm O Pm O O O O Pm Pm Pm", "tags": "111110100100100011010101010011010011110010011010100100100001111001011011112111211211121112121122212211112122121221111112222221212122112222122222111111111111111111111111111111", "positions_angstrom": [[6.416, 4.632, 11.42], [4.584, 9.69, 13.597], [8.947, 7.532, 13.338], [7.321, 0.723, 14.857], [4.835, 6.838, 20.242], [1.683, 9.349, 5.977], [9.217, 6.795, 9.715], [3.358, 4.165, 8.573], [4.925, 0.256, 5.734], [4.661, 3.369, 16.738], [9.61, 0.079, 6.161], [5.833, 0.377, 8.201], [3.609, 8.647, 12.828], [0.012, 7.313, 8.853], [5.95, 8.423, 5.405], [5.747, 9.278, 8.471], [7.784, 2.425, 9.992], [0.118, 3.453, 11.755], [7.364, 8.308, 6.249], [4.905, 2.176, 10.803], [2.105, 6.207, 7.82], [10.154, 2.966, 17.262], [8.967, 1.576, 5.983], [9.736, 5.735, 10.82], [4.511, 8.769, 7.526], [5.505, 8.627, 9.929], [7.072, 8.589, 7.833], [4.584, 9.181, 5.932], [8.909, 1.678, 10.853], [0.213, 8.888, 11.956], [1.116, 0.447, 8.282], [4.983, 3.755, 11.285], [8.209, 4.13, 6.673], [3.106, 8.949, 5.254], [9.28, 1.835, 13.446], [6.178, 6.097, 10.723], [6.309, 1.823, 10.124], [4.784, 1.043, 11.892], [8.014, 2.541, 6.905], [8.266, 6.064, 8.574], [8.641, 0.393, 14.008], [0.682, 6.831, 7.449], [0.907, 7.991, 6.37], [0.705, 0.921, 11.887], [4.233, 0.808, 13.373], [1.533, 2.036, 8.267], [10.011, 1.991, 11.99], [8.243, 2.182, 8.477], [1.71, 5.112, 10.386], [2.145, 10.183, 7.289], [6.48, 2.259, 6.498], [1.229, 10.018, 11.308], [10.131, 0.107, 7.719], [10.202, 5.732, 6.793], [6.697, 4.728, 12.971], [7.892, 6.78, 6.08], [8.597, 5.654, 7.024], [3.987, 2.076, 7.307], [8.492, 9.428, 5.842], [8.604, 8.023, 10.629], [0.503, 5.015, 11.524], [3.804, 6.519, 9.721], [7.582, 3.945, 10.515], [5.31, 1.259, 6.939], [0.48, 10.253, 5.283], [3.593, 1.96, 9.89], [3.064, 2.584, 8.505], [1.23, 10.212, 9.712], [4.512, 7.505, 12.052], [2.675, 5.5, 9.14], [5.016, 7.198, 10.529], [9.081, 8.559, 12.121], [4.442, 4.936, 21.754], [4.898, 5.84, 14.951], [2.92, 9.139, 23.578], [9.71, 10.228, 15.024], [3.04, 9.531, 17.484], [8.58, 9.275, 17.975], [9.918, 9.139, 23.577], [0.899, 7.185, 18.002], [1.204, 3.391, 18.62], [4.67, 8.812, 25.391], [2.692, 7.545, 17.033], [6.894, 5.464, 18.746], [1.429, 5.07, 17.517], [2.915, 1.166, 23.377], [7.807, 7.198, 18.116], [1.554, 5.009, 21.78], [7.07, 8.105, 19.822], [6.419, 3.887, 23.577], [1.667, 6.585, 19.774], [9.92, 3.891, 23.58], [6.221, 5.275, 20.654], [4.901, 10.201, 21.76], [4.668, 1.12, 25.331], [1.168, 6.372, 25.342], [4.67, 10.252, 23.86], [8.242, 2.348, 21.08], [8.169, 6.371, 25.336], [2.92, 3.89, 23.576], [7.065, 7.716, 16.379], [9.766, 0.716, 19.542], [1.111, 9.174, 18.29], [3.04, 6.69, 21.173], [1.172, 3.561, 25.39], [3.523, 0.003, 19.312], [6.418, 7.666, 24.967], [1.168, 10.254, 23.862], [3.006, 3.491, 21.304], [8.168, 3.561, 25.392], [6.33, 0.268, 19.591], [1.168, 8.814, 25.39], [9.916, 1.167, 23.38], [1.663, 2.11, 20.726], [6.463, 1.404, 21.282], [7.958, 5.229, 21.572], [6.154, 3.311, 20.1], [8.642, 9.5, 20.057], [5.126, 8.931, 19.992], [9.918, 7.667, 24.968], [9.92, 6.418, 23.383], [4.67, 6.37, 25.339], [6.418, 2.415, 24.966], [6.416, 1.166, 23.381], [1.168, 1.12, 25.333], [10.15, 1.656, 21.235], [8.167, 8.812, 25.391], [9.536, 6.263, 18.483], [6.416, 6.414, 23.383], [8.05, -0.08, 21.748], [9.919, 2.415, 24.966], [2.918, 7.668, 24.971], [0.999, -0.026, 21.791], [4.299, 1.974, 21.128], [1.169, 5.006, 23.868], [6.42, 9.137, 23.575], [4.67, 5.004, 23.866], [8.169, 1.119, 25.338], [2.898, 0.249, 21.187], [8.169, 5.002, 23.865], [2.918, 6.418, 23.386], [2.919, 2.415, 24.963], [8.17, 10.253, 23.864], [4.669, 3.561, 25.391], [10.043, 5.967, 20.934], [10.517, 4.765, 15.654], [4.394, 0.472, 16.763], [2.676, 1.001, 13.633], [3.355, 5.413, 13.41], [8.217, 3.347, 18.836], [10.578, 7.0, 16.044], [8.411, 9.967, 12.646], [6.57, 10.103, 16.86], [3.741, 5.444, 16.854], [8.165, 4.75, 15.568], [10.246, 3.586, 20.018], [2.683, 9.439, 11.736], [9.82, 8.131, 20.541], [4.682, 2.043, 18.588], [3.15, 3.963, 19.378], [1.798, -0.337, 15.963], [3.163, 8.619, 20.957], [2.411, 4.324, 15.117], [1.01, 5.571, 12.932], [10.446, 0.386, 17.278], [2.738, 7.711, 13.792], [7.175, 6.43, 14.506], [7.021, 1.951, 17.443], [2.016, 1.782, 17.804], [4.937, 8.715, 18.041], [4.914, 1.938, 14.3], [0.733, 8.517, 14.603], [6.581, 2.973, 15.434], [2.938, 1.996, 15.628]]}, "notes_on_the_results": {"known_limit": "Where our DFT code holds a lanthanide's 4f shell in the core, it uses pslibrary's PAW files with an added f projector. That projector was set by agreement with VASP, so a repeat in VASP isn't wholly independent. "}, "run_times": ["melt and quench of 2 cells with the learned potential PET-MAD, 64 runs (174 atoms): 4,081 to 6,000 s each on 4 vCPUs (AMD EPYC).", "r²SCAN relaxation in our DFT code, 128 runs (174 atoms): 169 to 997 s each on 16 vCPUs (AMD EPYC, Intel Xeon).", "HSE06 single point in our DFT code, 4 runs (174 atoms): 548 to 1,548 s each on 16 vCPUs (AMD EPYC, Intel Xeon)."]}